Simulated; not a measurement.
{"formula": "Gd2W2O9", "space_group": "Pbcn", "property": "altermagnetism and spin splitting", "method": {"name": "r²SCAN", "program": "dft", "known_error": "Its classing of a given order agreed with a second analysis for all 137 antiferromagnets in our tests, so it is as sure as the calculated order and structure."}, "notes": ["The values leave out spin–orbit coupling.", "The remaining notes are on the crystal's structure and ground state.", "The gap in r²SCAN is typically 20 to 30% too narrow, by our tests.", "r²SCAN can choose the wrong magnetic order, or give one to a crystal that really has none."], "caution": "Some of these results are doubtful; see the notes after them.", "structure": {"cell": {"a": 23.171, "b": 5.386, "c": 5.552}, "sites": [["Gd", "8d", 0.2, 0.2283, 0.067], ["W", "8d", 0.0751, 0.2543, 0.6383], ["O", "4c", 0, 0.657, 0.25], ["O", "8d", 0.056, 0.0637, 0.3959], ["O", "8d", 0.098, 0.465, -0.013], ["O", "8d", 0.1461, 0.1264, 0.7023], ["O", "8d", 0.2419, 0.4972, 0.3242]], "relaxed_in": "r²SCAN", "starting_structure": "a calculated one from the Materials Project"}, "values": {"is_altermagnet": false, "largest_spin_moment_within_a_sphere_μB": 6.83, "best_other_order_less_best_altermagnet_meV_per_magnetic_atom": 0.0}, "ground_state": {"method": "r²SCAN", "program": "dft", "energy_above_hull_meV_per_atom": 65, "magnetic_order": "antiferromagnetic"}, "notes_on_the_results": {"notes": ["In the calculated order, spins are opposed in all of the Gd–Gd pairs at 3.55 Å and in all at 3.62 Å. The real crystal's pattern can be another.", "It isn't an altermagnet, since an inversion takes one spin's atoms to the other's, which makes the two spins' bands the same at every k-point. Of the orders that were searched, the best altermagnet lies within 0.5 meV per Gd of it, which is too close to rank. That compares the best order of each sort on the structure and k-points of the search's rougher runs, and so leaves out what each gains by relaxing. The two oppose about the same shares of the near pairs of spins, so a list of orders by those shares may show them as one.", "The remaining notes are on the crystal's structure and ground state.", "Another structure of this formula, one from the Materials Project in space group P2_1/c, lies 65 meV per atom below the crystal."]}}